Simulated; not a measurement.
{"formula": "Ba2Sr7Ca3", "space_group": "P2/m", "property": "electric field gradients and quadrupole couplings", "method": {"name": "r²SCAN", "program": "dft", "known_error": "In our tests on 74 crystals, none a known magnet or with a U, 83 quadrupole couplings lay typically 10% from the measured ones, but small ones can be far off, and in four salts with nearly degenerate d orbitals Fe's Mössbauer splittings were mostly 1.6 to 3 times too large."}, "notes": ["The gradients are for atoms at rest. Vzz is the tensor's principal value of largest size. A coupling is the size of eQVzz/h, for the isotope's tabulated quadrupole moment Q (Stone, IAEA, INDC(NDS)-0833, 2021). A site's number counts its element's sites in the structure's order."], "caution": "Some of these results are doubtful; see the notes after them.", "structure": {"cell": {"a": 7.371, "b": 4.196, "c": 21.845, "beta": 92.96}, "sites": [["Ba", "2m", 0.2186, 0, 0.3366], ["Sr", "1b", 0, 0.5, 0], ["Sr", "2m", 0.1473, 0, 0.8416], ["Sr", "2m", 0.2543, 0, 0.5382], ["Sr", "2n", 0.3525, 0.5, 0.1586], ["Ca", "1d", 0.5, 0, 0], ["Ca", "2n", 0.2923, 0.5, 0.6944]], "relaxed_in": "r²SCAN", "starting_structure": "a calculated one from the Alexandria database"}, "values": {"sites": {"Ba": {"Vzz_1e21_V_per_m2": 6.24, "asymmetry": 0.3, "Vzz_axis": "along b", "isotope": "137Ba", "quadrupole_coupling_size_MHz": 35.6, "highest_NQR_line_MHz": 18.1}, "Sr1": {"Vzz_1e21_V_per_m2": null}, "Sr2": {"Vzz_1e21_V_per_m2": null}, "Sr3": {"Vzz_1e21_V_per_m2": null}, "Sr4": {"Vzz_1e21_V_per_m2": null}, "Ca1": {"Vzz_1e21_V_per_m2": null}, "Ca2": {"Vzz_1e21_V_per_m2": null}}}, "ground_state": {"method": "r²SCAN", "program": "dft", "energy_above_hull_meV_per_atom": 58, "magnetic_order": "ferromagnetic", "kind_of_order_is_decided_in_this_method": false}, "notes_on_the_results": {"notes": ["In 10²¹ V/m², Vzz comes out as −0.87 (asymmetry 0.68) at Sr1, +1.25 (asymmetry 0.14) at Sr2, −0.73 (asymmetry 0.19) at Sr3, −0.68 (asymmetry 0.25) at Sr4, +0.12 (asymmetry 0.17) at Ca1 and −0.7 (asymmetry 0.78) at Ca2. That isn't given as a value, since it changes much with the k-points.", "At Ba, a coarser mesh of k-points changes the gradient by 21%.", "The gradients are those of the magnetic state, whose order, uneven filling of the orbitals or slight distortion can give a site a gradient or an asymmetry that the structure's symmetry forbids. Where it makes a site's atoms differ, the largest is given. Vzz runs from +5.67 to +6.24 at Ba, from −0.41 to +1.25 at Sr2, from −0.73 to −0.41 at Sr3, from −0.68 to +0.37 at Sr4 and from −0.70 to +0.63 at Ca2. An NQR line leaves out the hyperfine field of that order, which would split it.", "The remaining notes are on the crystal's structure and ground state.", "The magnetic order is undecided, since a rougher run with opposed spins, which are slight within the atomic spheres, ended near or below parallel spins and wasn't followed up. DFT often gives a metal weak moments that the real one lacks, so this one's may not be real.", "In its magnetic order, a distortion shifts atoms by up to 0.02 Å, which is averaged out in the structure that is given."]}, "run_times": {"this_property": ["r²SCAN single point with electric field gradients, 2 runs (12 atoms, spin-polarised): 23 min (144 k-points) and 78 min (280 k-points) on 16 vCPUs (Intel Xeon)."]}}